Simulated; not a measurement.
{"formula": "NiPt12Ga3", "space_group": "P4/mmm", "property": "orbital make-up of the electronic states", "method": {"name": "r²SCAN, with Löwdin's projections of the states", "program": "our DFT code", "known_error": "In our tests on 61 crystals, our DFT code and VASP agreed within 0.05 eV on a centre and 1 point on a share nine times in ten, but another choice of orbitals often changes a share by 10 to 60% of itself, and typically moves a centre by 0.1 eV, or by 0.3 for an early metal's d and 0.7 for a metal's p."}, "notes": ["Our DFT code projects the states on free atoms' orbitals, made orthogonal by Löwdin's method, and our own script averages over energy, so counts and shares are approximate.", "A shell's centre is the mean energy of the middle 80% of its filled states, over all its element's atoms, and its marks are the means around their 10% and 90% points. Its count includes its share of the bonds, so a formally empty shell has one too.", "Energies are from the Fermi level, and states are counted down to −12 eV, or −17 for Ga 4s and Ga 4p. A shell may have gaps between its marks, so its centre is a mean and needn't be a level. Weight in a distant band can pull a mark far out, and the centre too.", "Densities of states are of both spins, and are converged to about 5%, except beside narrow peaks and in dips. Those at the Fermi level are averaged over about 0.1 eV, so beside a steep edge they take in its tail.", "The rest of the states lies in shells that aren't named, such as most elements' outer s, or in no orbital, as between the atoms. Most metals' empty p shells aren't projected on, so their neighbours' counts and shares take in part of that weight.", "These states are calculated without spin–orbit coupling, which would split Pt 5d.", "The remaining notes are on the crystal's structure and ground state.", "r²SCAN can give a metal moments that are too large, or that the real one lacks, and can choose the wrong order."], "values": {"filled_shells": {"Ni 3d": {"electrons_per_atom": 8.6, "centre_eV": -2.27, "lower_mark_eV": -4.4, "upper_mark_eV": -0.6}, "Pt 5d": {"electrons_per_atom": 8.9, "centre_eV": -3.53, "lower_mark_eV": -6.1, "upper_mark_eV": -1.1}, "Ga 4s": {"electrons_per_atom": 1.2, "centre_eV": -7.02, "lower_mark_eV": -9.9, "upper_mark_eV": -0.8}, "Ga 4p": {"electrons_per_atom": 2.1, "centre_eV": -5.05, "lower_mark_eV": -8.0, "upper_mark_eV": -1.8}}, "states_at_the_fermi_level_per_eV_per_atom": 0.91, "mean_states_per_eV_per_atom_in_ranges_from_the_fermi_level": {"−1.5 to 0 eV": 0.94, "−0.3 to 0 eV": 0.76, "0 to 0.3 eV": 0.89, "0 to 1.5 eV": 0.35}, "shares_at_the_fermi_level_percent": {"Pt 5d": 74, "Ni 3d": 14, "Ga 4p": 2, "Ga 4s": 2, "the rest": 8}, "states_at_the_fermi_level_per_eV_per_atom_of_its_element": {"Ni 3d": 2.06, "Pt 5d": 0.89, "Ga 4s": 0.098, "Ga 4p": 0.11}}, "structure": {"cell": {"a": 3.903, "c": 15.539}, "sites": [["Ni", "1a", 0, 0, 0], ["Pt", "1c", 0.5, 0.5, 0], ["Pt", "1d", 0.5, 0.5, 0.5], ["Pt", "2h", 0.5, 0.5, 0.248], ["Pt", "4i", 0, 0.5, 0.1223], ["Pt", "4i", 0, 0.5, 0.3739], ["Ga", "1b", 0, 0, 0.5], ["Ga", "2g", 0, 0, 0.2494]], "relaxed_in": "r²SCAN", "starting_structure": "a calculated one from the Alexandria database"}, "ground_state": {"method": "r²SCAN", "program": "our DFT code", "energy_above_hull_meV_per_atom": 36, "magnetic_order": "antiferromagnetic"}, "notes_on_the_results": {"notes": ["Within 1.5 eV of the Fermi level the density of states, per eV and atom and averaged over about 0.1 eV, is highest (1.38) at −1.25 eV. Within 1.5 eV of the Fermi level it is lowest (0.082) at +1.00 eV."]}, "run_times": {"this_property": ["Our DFT code, r²SCAN single point with density of states (32 atoms, 147 k-points, 720-point k-mesh for the density of states, spin-polarised): 5.2 min on 16 vCPUs (Intel Xeon)."]}}